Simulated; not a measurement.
{"formula": "RbLaCo2Cl8", "space_group": "R-3", "property": "magnetic ground state among collinear orders", "method": {"name": "r²SCAN+U+rVV10 (U = 2.3 eV on Co)", "program": "dft", "known_error": "On oxides and halides with a U in our tests, it told rightly whether a magnet has a net moment or is an antiferromagnet in 158 of 184, missed measured ordered moments by 0.3 μB on average, and gave an order to 10 of 11 that really have none. Its competing phases and elements may have used any of our builds. Put on one zero, their energies agreed within 0.13 meV per atom in nine of ten, but about one magnetic run in fifty ended in another state."}, "notes": ["The moments are spins alone, and a site's is that within a sphere whose radius is about 0.4 of its atom's shortest bond.", "A label such as Cl1 counts that element's sites, in the structure's order.", "In our tests on five chlorides and bromides, the gap in r²SCAN with a U was up to 1.5 eV too narrow."], "caution": "Some of these results are doubtful; see the notes after them.", "structure": {"cell": {"a": 6.455, "c": 27.452}, "sites": [["Rb", "3a", 0, 0, 0], ["La", "3b", 0, 0, 0.5], ["Co", "6c", 0, 0, 0.2553], ["Cl", "6c", 0, 0, 0.3355], ["Cl", "18f", -0.0119, 0.3489, 0.4413]], "relaxed_in": "r²SCAN+U+rVV10 (U = 2.3 eV on Co)", "starting_structure": "a calculated one from the Alexandria database"}, "values": {"magnetic_order": "antiferromagnetic", "kind_of_order_is_decided_in_this_method": false, "net_moment_μB_per_formula_unit": 0.0, "site_moments_μB": {"Co": [2.55, -2.55], "Cl1": [0.06, -0.06], "Cl2": [0.04, -0.04]}, "list_of_orders": [{"order": "spins opposed in none of the Co–Co pairs at 5.68 Å and all at 6.13 Å", "energy_meV_per_magnetic_atom": -0.2}, {"order": "the ground state's order (spins opposed in all of the Co–Co pairs at 5.68 Å and all at 6.13 Å)", "energy_meV_per_magnetic_atom": -0.2}, {"order": "spins opposed in 1/3 of the Co–Co pairs at 5.68 Å and 1/3 at 6.13 Å", "energy_meV_per_magnetic_atom": 0.0}, {"order": "parallel spins", "energy_meV_per_magnetic_atom": 0}]}, "ground_state": {"method": "r²SCAN+U+rVV10", "program": "dft", "energy_above_hull_meV_per_atom": 94}, "notes_on_the_results": {"notes": ["By their coarse meshes of k-points, the list's energies can be several meV off.", "The lowest orders that were compared lie within 1 meV per magnetic atom of each other, so in this method the crystal would order only below about 10 K, if at all, unless other pairs of spins couple more strongly.", "The magnetic order is undecided, since the lowest states are too close to rank with confidence. One of them has a net moment of 6.0 μB per formula unit, and the values are for another. Spins are opposed in all of the Co–Co pairs at 5.68 Å and in all at 6.13 Å. The spins form alternating (001) layers, 4.3 to 4.9 Å apart.", "This is the lowest state found from 14 collinear starts. The list's distances and energies, per Co, are from rougher runs with fewer k-points, on the structure relaxed from parallel spins. With the full k-points, and relaxed only where that promised a gain, this state lies 0.2 meV per Co below parallel spins. Relaxing this order promised next to no gain, so its structure is the one to which the parallel start relaxed. The order that is lowest in the list has no final run to set against this one, so the pattern of the opposed spins is in doubt. The gap depends on the order: in r²SCAN+U+rVV10 and on the same k-points, another state, with a net moment of 6.0 μB per formula unit, has a gap that is 0.13 eV narrower. The list leaves out further states, from 0.0 up.", "The electrons with a U may settle in several states, and this is the lowest that a search found in this cell."]}}